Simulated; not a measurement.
{"formula": "MoSb4O12", "space_group": "I4/mmm", "property": "band gap", "method": {"name": "HSE06, without phonons or spin–orbit coupling", "program": "dft", "known_error": "In our one test on a magnet of a 4d or 5d metal HSE06's gap was about 2 eV wider than the measured one, and in 44 magnetic insulators of 3d metals it missed by 0.7 eV on average."}, "notes": ["Those differ slightly, which adds to the error of any difference between the runs, and can by itself fail a check.", "Whether the gap is direct is judged in the zone of the magnetic cell, which is twice as large as the crystal's primitive cell and folds its bands.", "Excitations within a partly filled d shell can absorb light far below this gap.", "Spin–orbit coupling, which is left out, may change this gap.", "An atomic sphere holds only a third to three quarters of a 4d or 5d ion's spin.", "The remaining notes are on the crystal's structure and ground state.", "The gap in r²SCAN+U may be too narrow, but a U on Mo or W can also open a gap in a crystal that is really a metal.", "r²SCAN+U can choose the wrong magnetic order, or give one to a crystal that really has none."], "caution": "Some of these results are doubtful; see the notes after them.", "structure": {"cell": {"a": 7.67, "c": 7.271}, "sites": [["Mo", "2a", 0, 0, 0], ["Sb", "8f", 0.25, 0.25, 0.25], ["O", "8h", 0.3087, 0.3087, 0], ["O", "16n", 0, 0.232, 0.1749]], "relaxed_in": "r²SCAN+U (U = 2.7 eV on Mo)", "starting_structure": "a calculated one from the Alexandria database"}, "values": {"band_gap_eV": 2.53, "gap_type": "indirect", "least_direct_gap_eV": 2.63, "band_gap_with_spin_orbit_eV": null, "sizes_of_the_largest_moments_within_atomic_spheres_μB": {"Mo": 1.31}}, "ground_state": {"method": "r²SCAN+U", "program": "dft", "energy_above_hull_meV_per_atom": 72, "band_gap_eV": 2.27, "band_gap_with_spin_orbit_eV": 2.27, "magnetic_order": "antiferromagnetic"}, "notes_on_the_results": {"notes": ["HSE06 can hold up moments and open a false gap in a compound of a 4d or 5d metal that is really a metal, as many ruthenates and molybdates are.", "HSE06 with spin–orbit coupling isn't set up here for magnets. The change that the coupling makes in r²SCAN+U would leave a gap of 2.54 eV, but what it does to this partly filled shell there needn't hold in HSE06."]}, "run_times": {"this_property": ["HSE06 single point with band energies (34 atoms, 18 k-points, bands at 5 k-points, spin-polarised): 1.7 min on 16 vCPUs (AMD EPYC).", "PBEsol+U single point, 2 runs (34 atoms, 9 k-points, spin-polarised): 16 to 17 s each on 4 vCPUs (AMD EPYC).", "PBEsol+U search for the lowest filling of the orbitals (34 atoms, 9 k-points, spin-polarised, light settings): 17 s on 4 vCPUs (AMD EPYC).", "HSE06 single point with band energies (34 atoms, 18 k-points, bands at 5 k-points, spin-polarised): 9.4 min on 16 vCPUs (AMD EPYC).", "Together these used 3.0 vCPU-hours."]}}